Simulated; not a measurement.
{"formula": "Zr2AuZn2", "space_group": "C2/m", "property": "orbital make-up of the electronic states", "method": {"name": "r²SCAN, with Löwdin's projections of the states", "program": "our DFT code", "known_error": "In our tests on 61 crystals, our DFT code and VASP agreed within 0.05 eV on a centre and 1 point on a share nine times in ten, but another choice of orbitals often changes a share by 10 to 60% of itself, and typically moves a centre by 0.1 eV, or by 0.3 for an early metal's d and 0.7 for a metal's p."}, "notes": ["Our DFT code projects the states on free atoms' orbitals, made orthogonal by Löwdin's method, and our own script averages over energy, so counts and shares are approximate.", "A shell's centre is the mean energy of the middle 80% of its filled states, over all its element's atoms, and its marks are the means around their 10% and 90% points. Its count includes its share of the bonds, so a formally empty shell has one too.", "In our tests against measurement (in arXiv:1505.05245 and arXiv:2007.11150), r²SCAN put the d states of Zn and Cd 1.6 to 3.2 eV too high.", "Energies are from the Fermi level, and states are counted down to −12 eV, or −17 for Zr 4d and Zn 3d. A shell may have gaps between its marks, so its centre is a mean and needn't be a level. Weight in a distant band can pull a mark far out, and the centre too.", "Densities of states are of both spins, and are converged to about 5%, except beside narrow peaks and in dips. Those at the Fermi level are averaged over about 0.1 eV, so beside a steep edge they take in its tail.", "The rest of the states lies in shells that aren't named, such as most elements' outer s, or in no orbital, as between the atoms. Most metals' empty p shells aren't projected on, so their neighbours' counts and shares take in part of that weight.", "These states are calculated without spin–orbit coupling, which would split Au 5d."], "values": {"filled_shells": {"Zr 4d": {"electrons_per_atom": 3.3, "centre_eV": -1.71, "lower_mark_eV": -5.6, "upper_mark_eV": -0.2}, "Au 5d": {"electrons_per_atom": 9.6, "centre_eV": -5.17, "lower_mark_eV": -6.7, "upper_mark_eV": -4.0}, "Zn 3d": {"electrons_per_atom": 9.9, "centre_eV": -7.33, "lower_mark_eV": -7.7, "upper_mark_eV": -6.6}}, "states_at_the_fermi_level_per_eV_per_atom": 0.75, "mean_states_per_eV_per_atom_in_ranges_from_the_fermi_level": {"−1.5 to 0 eV": 0.76, "−0.3 to 0 eV": 0.85, "0 to 0.3 eV": 0.61, "0 to 1.5 eV": 0.59}, "shares_at_the_fermi_level_percent": {"Zr 4d": 69, "Au 5d": 3, "Zn 3d": 1, "the rest": 27}, "states_at_the_fermi_level_per_eV_per_atom_of_its_element": {"Zr 4d": 1.3, "Au 5d": 0.13, "Zn 3d": 0.02}}, "structure": {"cell": {"a": 10.119, "b": 4.408, "c": 8.896, "beta": 112.39}, "sites": [["Zr", "4i", 0.0225, 0, 0.3312], ["Zr", "4i", 0.1736, 0, 0.0835], ["Au", "4i", 0.2679, 0, 0.6743], ["Zn", "4i", 0.3684, 0, 0.4279], ["Zn", "4i", 0.4693, 0, 0.1229]], "relaxed_in": "r²SCAN", "starting_structure": "a calculated one from the Alexandria database"}, "ground_state": {"method": "r²SCAN", "program": "our DFT code", "energy_above_hull_meV_per_atom": 93, "magnetic_order": "none"}, "notes_on_the_results": {"notes": ["Within 1.5 eV of the Fermi level the density of states, per eV and atom and averaged over about 0.1 eV, is highest (0.89) at −0.20 eV. It stays above half of that from −1.78 to +1.13 eV, which reaches beyond those 1.5 eV. Within 1.5 eV of the Fermi level it is lowest (0.33) at +1.25 eV."]}, "run_times": {"this_property": ["Our DFT code, r²SCAN single point with density of states (10 atoms, 9×9×9 k-mesh, 17×17×17 k-mesh for the density of states): 3.7 min on 16 vCPUs (Intel Xeon)."]}}